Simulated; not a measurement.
{"formula": "Ba6Pd2As", "space_group": "C2/m", "property": "electric field gradients and quadrupole couplings", "method": {"name": "r²SCAN+rVV10", "program": "dft", "known_error": "These runs use the DFT code's usual PAW data, as the ground state did."}, "notes": ["The gradients are for atoms at rest. Vzz is the tensor's principal value of largest size. A coupling is the size of eQVzz/h, for the isotope's tabulated quadrupole moment Q (Stone, IAEA, INDC(NDS)-0833, 2021). A site's number counts its element's sites in the structure's order.", "The gradients are those of the magnetic state, whose order, uneven filling of the orbitals or slight distortion can give a site a gradient or an asymmetry that the structure's symmetry forbids. Where it makes a site's atoms differ, the largest is given. An NQR line leaves out the hyperfine field of that order, which would split it."], "caution": "Some of these results are doubtful; see the notes after them.", "values": {"sites": {"Ba1": {"Vzz_1e21_V_per_m2": -6.32, "asymmetry": 0.26, "isotope": "137Ba", "quadrupole_coupling_size_MHz": 36.1, "highest_NQR_line_MHz": 18.3}, "Ba2": {"Vzz_1e21_V_per_m2": -1.92, "asymmetry": 0.29, "isotope": "137Ba", "quadrupole_coupling_size_MHz": 11.0, "highest_NQR_line_MHz": 5.57}, "Ba3": {"Vzz_1e21_V_per_m2": 7.19, "asymmetry": 0.32, "isotope": "137Ba", "quadrupole_coupling_size_MHz": 41.0, "highest_NQR_line_MHz": 20.9}, "Pd": {"Vzz_1e21_V_per_m2": null}, "As": {"Vzz_1e21_V_per_m2": 2.0, "asymmetry": 0.86, "Vzz_axis": "at 61° to its shortest bond (to Ba)", "isotope": "75As", "quadrupole_coupling_size_MHz": 15.1, "highest_NQR_line_MHz": 8.42}}}, "structure": {"cell": {"a": 17.708, "b": 4.602, "c": 11.005, "beta": 105.86}, "sites": [["Ba", "4i", 0.0397, 0, 0.3034], ["Ba", "4i", 0.2963, 0, 0.3691], ["Ba", "4i", 0.3695, 0, 0.9611], ["Pd", "4i", 0.3308, 0, 0.6627], ["As", "2a", 0, 0, 0]], "relaxed_in": "r²SCAN+rVV10", "starting_structure": "a calculated one from the Alexandria database"}, "ground_state": {"method": "r²SCAN+rVV10", "program": "dft", "energy_above_hull_meV_per_atom": 53, "magnetic_order": "ferromagnetic", "kind_of_order_is_decided_in_this_method": false}, "notes_on_the_results": {"notes": ["In 10²¹ V/m², Vzz comes out as +2.02 (asymmetry 0.22) at Pd. That isn't given as a value, since it's what is left of large parts that cancel, on which our codes have disagreed.", "At Ba1, Ba2 and Ba3, a coarser mesh of k-points may change the gradient by up to a quarter, or by 0.04 × 10²¹ V/m² where it is small.", "Where the asymmetry is near 1, Vzz's sign and axis say little.", "The remaining notes are on the crystal's structure and ground state.", "The magnetic order is undecided, since no order with opposed spins was tried. DFT often gives a metal weak moments that the real one lacks, so this one's may not be real."]}, "run_times": {"this_property": ["r²SCAN+rVV10 single point with electric field gradients (9 atoms, 972 k-points, spin-polarised): 5.2 min on 16 vCPUs (Intel Xeon).", "r²SCAN+rVV10 single point with electric field gradients on a coarser k-mesh as a check (9 atoms, 480 k-points, spin-polarised): 2.0 min on 16 vCPUs (Intel Xeon).", "Together these used 1.9 vCPU-hours."]}}